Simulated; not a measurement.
{"subject": "A step of wet etching: the Ga–O bond of Ga(OH)₂(H₂O)–OZn(OH)(H₂O)₂, attacked in water by oxalic acid, with 3 further water molecules", "context": "The cluster is a free molecule that stands for one site of an oxide of In, Ga, Zn or Sn, such as IGZO or ITO, with no lattice to hold it. A metal starts with at most four neighbours here, fewer than it has in many solids, and so may react far more easily than its film. Its levels include its uptake of water, which is taken to be fast, so they aren't like for like with a nonmetal's. It can take up only the case's own few waters, which it shares with any second metal, so it may still have too few. The etchant is met in oxalic acid. Clusters and etchants are crossed systematically, so this needn't be a workable etch, and one step's rate isn't a film's etch rate.", "cluster_smiles": "[OH][Zn](<-[OH2])(<-[OH2])[O:2][Ga:1]([OH])([OH])<-[OH2]", "etchant_smiles": "[OH:3]C(=O)C(O)=O", "numbered_atoms": "1 is the centre, 2 leaves it, and 3 or an atom like it attacks. Protons on N, O, S and halogens are free to move, so the names are of the starting forms.", "total_charge": 0, "method": {"search": "A learned potential (OrbMol-v2), with a correction for the solvent that we fitted to DFT, searched at random for the complexes, intermediates and saddles, with protons passing directly or by way of the other molecules. It kept only paths on which the named etchant breaks the named bond, though a water may bind the centre too, and which leave the cluster's other bonds whole. So an attack by another of the molecules, on another bond or on a capping group may be faster. It also left out structures with a further bridge to a metal, which can be much lower. Most of that search ran on a quicker network that we taught to copy the potential, which then refined the lowest. A second search tried more of the waters on each metal, and other ways of sharing them and their protons, at the minima and saddles of the likelier paths, and a third did so again at those that then seemed to decide the barrier. DFT converged those that seemed clearly lower, and ωB97M-V chose among them. B3LYP-D4 binds each of a metal's ligands about 10 kJ/mol more weakly than ωB97M-V. That, and its liking for H₃O⁺, were then allowed for in choosing those forms, the paths and the side wells. All structures are closed shells, so no path by way of radicals, or of the solid's own electrons and holes, was searched.", "structures_and_vibrations": "B3LYP-D4 in PySCF, in a C-PCM continuum of water with SMD's radii (but at least 2 Å for metals), then converged the lowest candidates, followed each saddle downhill to both its ends by relaxations in short steps, and gave the vibrations, by differences of its forces. Its basis is def2-SVP on H to F, and def2-TZVP on heavier atoms without the main groups' f functions, with diffuse functions on N, chalcogens and halogens. Every structure, vibration and energy here is from DFT or beyond. ", "energies": "Final energies are single points by PySCF, in the def2-TZVPD basis with density fitting, in SMD's continuum of water at 25 °C, with SMD18's radii for Br and I and at least 2 Å for each metal. Elements past Kr have def2's scalar-relativistic core potentials, and there is no other relativity, no spin–orbit coupling and no counterpoise correction. The second continuum is C-PCM, with 1.2 times the van der Waals radii (1.32 Å for H, and at least 2.4 Å for metals) and no surface tensions. The values in a vacuum are on the same structures. There most ions with two or more negative charges don't bind their last electrons, which only the basis holds in. CCSD(T) is a composite estimate of its basis limit in a vacuum, with ωB97M-V's solvation energy added: Hartree–Fock in quadruple zeta, MP2's correlation extrapolated from triple and quadruple zeta (both by PySCF), and Psi4's DLPNO-CCSD(T) less its local MP2 in triple zeta, with its normal cut-offs, but for a tight one on pairs and looser ones on triples. The bases are jun-cc-pV(n+d)Z for H, B to F and Al to Cl, cc-pwCVnZ for the d block, and aug-cc-pwCVnZ less its highest diffuse shell for the heavier p block, with core potentials from Cu on. The d block's outer cores and the heavier p block's d shells are correlated, and other cores are frozen. On 14 small reactions of ours, the local approximation was 0.014 eV (0.6% of their mean size) from canonical CCSD(T) on average, and at most 0.04 eV (3%), and bound every complex a little too weakly.", "charges_and_bond_orders": "Charges, Wiberg's bond orders (both in intrinsic atomic orbitals) and frontier levels are ωB97M-V's in SMD. Atoms are numbered by their lines in that point's own structure, and angles are in degrees.", "free_energies": "A free energy adds to each method's energy the zero-point and thermal terms of a rigid rotor and harmonic oscillator, with Grimme's free-rotor entropy for soft modes, at 1 mol/L. Each state is the lowest arrangement that was found for it, with no symmetry number or entropy of conformers, so values are for one bond. Changes of conformer and of hydrogen bonds, the moves of protons away from an intermediate's centre or within the reactants' and products' complexes, and a metal's uptake of water are all taken to be fast.", "barriers_and_rates": "The barrier is the largest rise in free energy along the path, from the separate reactants, their complex, or any intermediate that is reached before that rise's top. B3LYP-D4, with estimated thermal terms, judges which minima off the path are so reached. But where such a minimum seemed deep enough to raise the barrier, and its way in lay within about 30 kJ/mol of that top, ωB97M-V at 25 °C settles it for all methods. Every method's barrier is along the path that is lowest by ωB97M-V, which needn't be its own lowest. Rates are Eyring's, with no tunnelling or recrossing. The continuum is that of pure water at 25 °C at every temperature, which is a rough stand-in for a hot or concentrated bath, and its own entropy is counted in the energy. Bringing molecules together costs a gas's entropy here, so a barrier from the separate reactants probably grows too fast with temperature, by roughly 15 kJ/mol in 100 K, and these rates give no reliable activation energy."}, "known_errors": "These calculations missed their check against measurements, in every method. On 31 measured rates of molecules in water, ωB97M-V's barriers are 13 kJ/mol (17%) off on average, which is over a hundredfold in rate. It orders 49 of 53 clearly different pairs of molecules' rates rightly, but its differences are about as far off as the measured ones are large. Against 19 etch rates of Si, Ge and their compounds, each taken as one site's barrier, it's 27 kJ/mol (30%) off, and orders only 16 of 21 clear pairs rightly, so it doesn't predict selectivities. Its 22 activation energies are 30 kJ/mol (51%) too low on average. No molecule tested an oxidation, fluoride's attack on Si, or any bond of Si or Ge but Si–O, and nothing tested HfO₂, ZrO₂, a low-k film or any III–V compound but AlN. For metals, ωB97M-V's barriers are 15 kJ/mol (29%) too low on average for eight exchanges on dissolved Al and Ga. Against nine etch rates of metals' oxides they are 44 (54%) too low, and order only 8 of 14 clear pairs rightly. In our own tests, three new searches in place of the one, with an earlier and less thorough way of following them up, moved 102 barriers by 4 kJ/mol (6%) on average, 13 of them by over 10, and by at most 26. Converging and vibrating the structures again in a triple-zeta basis on every atom moved 21 smaller cases' barriers by 1.2 kJ/mol (1.4%) on average, and by at most 4. The forces leave out the grid's response. Adding it, on a finer grid, moved 34 structures' free energies by 0.3 kJ/mol on average (0.4% of a typical barrier), and by at most 3.", "separate_reactants": {"about": "The zero of every level is the cluster alone at 1 mol/L, and the etchant together with its waters at 1 mol/L, each in the continuum. The cluster's form has OH(Ga) and OH(Ga)(Zn) in place of the named form's O(Ga)(Zn) and OH₂(Ga), since none was found that is clearly lower by ωB97M-V. Its metal has taken up no more water there, so the other levels include any that it then binds.", "cluster": {"centre": "Ga6", "centre's_charge": 1.37, "centre's_neighbours": [{"atoms": "Ga6–O5", "group": "OH(Zn), which leaves", "length_ang": 1.907, "bond_order": 0.54, "charge": -0.97, "hydrogen_bonds_accepted": 0}, {"atoms": "Ga6–O7", "group": "OH", "length_ang": 1.865, "bond_order": 0.61, "charge": -0.89, "hydrogen_bonds_accepted": 1, "angle_from_the_leaving_atom": 97}, {"atoms": "Ga6–O8", "group": "OH", "length_ang": 1.834, "bond_order": 0.72, "charge": -0.93, "hydrogen_bonds_accepted": 0, "angle_from_the_leaving_atom": 114}, {"atoms": "Ga6–O9", "group": "OH", "length_ang": 1.868, "bond_order": 0.61, "charge": -0.89, "hydrogen_bonds_accepted": 1, "angle_from_the_leaving_atom": 106}], "highest_filled_eV": -10.347, "lowest_empty_eV": 0.293}, "etchant_with_its_waters": {"molecules": "C₂H₂O₄ + 3 H₂O", "highest_filled_eV": -10.812, "imaginary_modes_counted_as_real_per_cm": ["71i"]}}, "mechanism": "binding first: the metal takes a new group, beside its waters or in place of one, and the bond breaks afterwards", "lowest_path_found": [{"point": "the reactants' complex", "molecules": "GaZnH₁₄O₉⁺ + C₂HO₄⁻ + H₂O", "free_energy_at_25_C_kJ_per_mol": {"ωB97M-V": -64.4, "PBE0-D3(BJ)": -58.9, "r²SCAN-D4": -70.5, "LC-ωPBE-D3(BJ)": -54.5, "ωB97M-V in C-PCM": -70.5}, "energy_without_thermal_terms_by_ωB97M-V_kJ_per_mol": -137.8, "centre": "Ga6", "centre's_charge": 1.36, "centre's_neighbours": [{"atoms": "Ga6–O5", "group": "OH(Zn), which leaves", "length_ang": 1.871, "bond_order": 0.59, "charge": -0.95, "hydrogen_bonds_accepted": 0}, {"atoms": "Ga6–O7", "group": "OH", "length_ang": 1.858, "bond_order": 0.64, "charge": -0.89, "hydrogen_bonds_accepted": 1, "angle_from_the_leaving_atom": 103}, {"atoms": "Ga6–O17", "group": "OH", "length_ang": 1.865, "bond_order": 0.62, "charge": -0.85, "hydrogen_bonds_accepted": 1, "angle_from_the_leaving_atom": 110}, {"atoms": "Ga6–O18", "group": "OH", "length_ang": 1.863, "bond_order": 0.62, "charge": -0.9, "hydrogen_bonds_accepted": 1, "angle_from_the_leaving_atom": 108}]}, {"point": "saddle 1", "what": "Between the two ends of its descents, Ga6–O14 forms.", "unstable_mode_per_cm": "44i", "that_mode_mostly_changes": ["Ga6–O14"], "free_energy_at_25_C_kJ_per_mol": {"ωB97M-V": -30.6, "PBE0-D3(BJ)": -21.8, "r²SCAN-D4": -34.3, "LC-ωPBE-D3(BJ)": -19.1, "ωB97M-V in C-PCM": -10.4}, "energy_without_thermal_terms_by_ωB97M-V_kJ_per_mol": -110.9, "centre": "Ga6", "centre's_charge": 1.35, "centre's_neighbours": [{"atoms": "Ga6–O5", "group": "OH(Zn), which leaves", "length_ang": 1.861, "bond_order": 0.59, "charge": -0.94, "hydrogen_bonds_accepted": 0}, {"atoms": "Ga6–O7", "group": "OH", "length_ang": 1.854, "bond_order": 0.63, "charge": -0.89, "hydrogen_bonds_accepted": 1, "angle_from_the_leaving_atom": 108}, {"atoms": "Ga6–O8", "group": "OH", "length_ang": 1.808, "bond_order": 0.78, "charge": -0.94, "hydrogen_bonds_accepted": 0, "angle_from_the_leaving_atom": 122}, {"atoms": "Ga6–O9", "group": "OH₂", "length_ang": 1.99, "bond_order": 0.41, "charge": -0.69, "hydrogen_bonds_accepted": 0, "angle_from_the_leaving_atom": 96}, {"atoms": "Ga6–O14", "group": "O(C)", "length_ang": 3.022, "bond_order": 0.07, "charge": -0.65, "hydrogen_bonds_accepted": 1, "angle_from_the_leaving_atom": 75}]}, {"point": "intermediate 1", "what": "an intermediate with the bond whole, and a new group other than water on the metal", "molecules": "GaZnC₂H₉O₁₀ + 4 H₂O", "free_energy_at_25_C_kJ_per_mol": {"ωB97M-V": -47.6, "PBE0-D3(BJ)": -54.3, "r²SCAN-D4": -54.5, "LC-ωPBE-D3(BJ)": -45.8, "ωB97M-V in C-PCM": -38.0}, "energy_without_thermal_terms_by_ωB97M-V_kJ_per_mol": -128.1, "centre": "Ga6", "centre's_charge": 1.37, "centre's_neighbours": [{"atoms": "Ga6–O5", "group": "OH(Zn), which leaves", "length_ang": 1.867, "bond_order": 0.59, "charge": -0.98, "hydrogen_bonds_accepted": 0}, {"atoms": "Ga6–O7", "group": "OH", "length_ang": 1.826, "bond_order": 0.73, "charge": -0.92, "hydrogen_bonds_accepted": 0, "angle_from_the_leaving_atom": 116}, {"atoms": "Ga6–O8", "group": "OH", "length_ang": 1.86, "bond_order": 0.61, "charge": -0.86, "hydrogen_bonds_accepted": 2, "angle_from_the_leaving_atom": 100}, {"atoms": "Ga6–O15", "group": "O(C)", "length_ang": 1.907, "bond_order": 0.5, "charge": -0.64, "hydrogen_bonds_accepted": 0, "angle_from_the_leaving_atom": 111}], "imaginary_modes_counted_as_real_per_cm": ["27i"]}, {"point": "held point 1", "what": "No lower saddle was found for this part, in which Ga6–O15 forms. In its place this is the structure relaxed with Ga6–O15 held apart, from which DFT falls to the bonded side when it's let go.", "force_left_on_that_bond_eV_per_ang": 0.07, "free_energy_at_25_C_kJ_per_mol": {"ωB97M-V": -64.1, "PBE0-D3(BJ)": -55.0, "r²SCAN-D4": -64.8, "LC-ωPBE-D3(BJ)": -52.9, "ωB97M-V in C-PCM": -65.0}, "energy_without_thermal_terms_by_ωB97M-V_kJ_per_mol": -135.8, "note": "By ωB97M-V, with the thermal terms, it lies under a neighbouring minimum, and so is no barrier from that side.", "centre": "Ga6", "centre's_charge": 1.37, "centre's_neighbours": [{"atoms": "Ga6–O5", "group": "OH(Zn), which leaves", "length_ang": 1.856, "bond_order": 0.6, "charge": -0.95, "hydrogen_bonds_accepted": 0}, {"atoms": "Ga6–O7", "group": "OH", "length_ang": 1.849, "bond_order": 0.64, "charge": -0.88, "hydrogen_bonds_accepted": 1, "angle_from_the_leaving_atom": 108}, {"atoms": "Ga6–O8", "group": "OH", "length_ang": 1.846, "bond_order": 0.66, "charge": -0.89, "hydrogen_bonds_accepted": 1, "angle_from_the_leaving_atom": 112}, {"atoms": "Ga6–O12", "group": "O(C)", "length_ang": 1.904, "bond_order": 0.51, "charge": -0.65, "hydrogen_bonds_accepted": 0, "angle_from_the_leaving_atom": 108}, {"atoms": "Ga6–O15", "group": "O(C)", "length_ang": 3.478, "bond_order": 0, "charge": -0.69, "hydrogen_bonds_accepted": 1, "angle_from_the_leaving_atom": 64}]}, {"point": "intermediate 2", "what": "an intermediate with the bond whole, and a new group other than water on the metal", "molecules": "GaZnC₂H₁₃O₁₂ + 2 H₂O", "free_energy_at_25_C_kJ_per_mol": {"ωB97M-V": -91.6, "PBE0-D3(BJ)": -76.4, "r²SCAN-D4": -93.2, "LC-ωPBE-D3(BJ)": -76.9, "ωB97M-V in C-PCM": -96.9}, "energy_without_thermal_terms_by_ωB97M-V_kJ_per_mol": -174.0, "centre": "Ga6", "centre's_charge": 1.3, "centre's_neighbours": [{"atoms": "Ga6–O5", "group": "OH(Zn), which leaves", "length_ang": 1.894, "bond_order": 0.56, "charge": -0.95, "hydrogen_bonds_accepted": 0}, {"atoms": "Ga6–O7", "group": "OH", "length_ang": 1.919, "bond_order": 0.53, "charge": -0.86, "hydrogen_bonds_accepted": 2, "angle_from_the_leaving_atom": 89}, {"atoms": "Ga6–O8", "group": "OH", "length_ang": 1.877, "bond_order": 0.61, "charge": -0.91, "hydrogen_bonds_accepted": 1, "angle_from_the_leaving_atom": 115}, {"atoms": "Ga6–O10", "group": "O(C)", "length_ang": 1.952, "bond_order": 0.46, "charge": -0.63, "hydrogen_bonds_accepted": 0, "angle_from_the_leaving_atom": 125}, {"atoms": "Ga6–O15", "group": "O(C)", "length_ang": 2.1, "bond_order": 0.33, "charge": -0.61, "hydrogen_bonds_accepted": 1, "angle_from_the_leaving_atom": 87}], "imaginary_modes_counted_as_real_per_cm": ["32i"]}, {"point": "saddle 2", "what": "Between the two ends of its descents, Ga6–O5 breaks and H27 moves from O9 to O5.", "unstable_mode_per_cm": "124i", "that_mode_mostly_changes": ["O5–Ga6", "O5–H27"], "free_energy_at_25_C_kJ_per_mol": {"ωB97M-V": -37.9, "PBE0-D3(BJ)": -18.1, "r²SCAN-D4": -39.7, "LC-ωPBE-D3(BJ)": -21.1, "ωB97M-V in C-PCM": -38.1}, "energy_without_thermal_terms_by_ωB97M-V_kJ_per_mol": -103.4, "centre": "Ga6", "centre's_charge": 1.29, "centre's_neighbours": [{"atoms": "Ga6–O5", "group": "OH(Zn), which leaves", "length_ang": 2.578, "bond_order": 0.17, "charge": -0.99, "hydrogen_bonds_accepted": 1}, {"atoms": "Ga6–O7", "group": "OH", "length_ang": 1.867, "bond_order": 0.66, "charge": -0.95, "hydrogen_bonds_accepted": 0, "angle_from_the_leaving_atom": 165}, {"atoms": "Ga6–O8", "group": "OH", "length_ang": 1.899, "bond_order": 0.57, "charge": -0.88, "hydrogen_bonds_accepted": 1, "angle_from_the_leaving_atom": 86}, {"atoms": "Ga6–O9", "group": "OH₂", "length_ang": 2.04, "bond_order": 0.36, "charge": -0.74, "hydrogen_bonds_accepted": 0, "angle_from_the_leaving_atom": 62}, {"atoms": "Ga6–O10", "group": "O(C)", "length_ang": 2.014, "bond_order": 0.38, "charge": -0.63, "hydrogen_bonds_accepted": 1, "angle_from_the_leaving_atom": 84}, {"atoms": "Ga6–O15", "group": "O(C)", "length_ang": 2.014, "bond_order": 0.4, "charge": -0.62, "hydrogen_bonds_accepted": 0, "angle_from_the_leaving_atom": 78}], "other_changing_bonds": [{"atoms": "O5–H27", "length_ang": 1.458, "bond_order": 0.22}, {"atoms": "O9–H27", "length_ang": 1.053, "bond_order": 0.6}], "other_imaginary_modes_counted_as_real_per_cm": ["38i"]}, {"point": "the products' complex", "molecules": "GaC₂H₃O₇²⁻ + ZnH₁₂O₆²⁺ + H₂O", "free_energy_at_25_C_kJ_per_mol": {"ωB97M-V": -72.2, "PBE0-D3(BJ)": -58.2, "r²SCAN-D4": -74.0, "LC-ωPBE-D3(BJ)": -57.5, "ωB97M-V in C-PCM": -67.1}, "energy_without_thermal_terms_by_ωB97M-V_kJ_per_mol": -146.7, "centre": "Ga6", "centre's_charge": 1.31, "centre's_neighbours": [{"atoms": "Ga6–O5", "group": "OH₂(Zn), which leaves", "length_ang": 3.59, "bond_order": 0, "charge": -0.83, "hydrogen_bonds_accepted": 0}, {"atoms": "Ga6–O7", "group": "OH", "length_ang": 1.863, "bond_order": 0.68, "charge": -0.94, "hydrogen_bonds_accepted": 0}, {"atoms": "Ga6–O8", "group": "OH", "length_ang": 1.931, "bond_order": 0.53, "charge": -0.9, "hydrogen_bonds_accepted": 1}, {"atoms": "Ga6–O9", "group": "OH", "length_ang": 1.889, "bond_order": 0.57, "charge": -0.89, "hydrogen_bonds_accepted": 1}, {"atoms": "Ga6–O10", "group": "O(C)", "length_ang": 2.001, "bond_order": 0.39, "charge": -0.61, "hydrogen_bonds_accepted": 1}, {"atoms": "Ga6–O15", "group": "O(C)", "length_ang": 2.086, "bond_order": 0.35, "charge": -0.63, "hydrogen_bonds_accepted": 0}]}], "barrier": {"at_25_C_kJ_per_mol": {"ωB97M-V": 53.7, "PBE0-D3(BJ)": 58.3, "r²SCAN-D4": 53.5, "LC-ωPBE-D3(BJ)": 55.9, "ωB97M-V in C-PCM": 60.1}, "range_over_the_methods_kJ_per_mol": 6.6, "that_range_as_percent_of_ωB97M-V's_barrier": 12, "by_ωB97M-V_it_runs": "from intermediate 2 to saddle 2", "its_parts_by_ωB97M-V_kJ_per_mol": {"energy_in_a_vacuum": 124.8, "the_continuum": -54.2, "zero_point_energy": -12.8, "thermal_enthalpy": 3.2, "minus_T_times_entropy": -7.2}, "the_same_rise_by_the_structures'_B3LYP-D4_kJ_per_mol": 64.8}, "rates": [{"celsius": 25, "barrier_by_ωB97M-V_kJ_per_mol": 53.7, "log10_of_the_rate_per_second_with_1_mol_per_L_of_etchant": {"ωB97M-V": 3.4, "PBE0-D3(BJ)": 2.6, "r²SCAN-D4": 3.4, "LC-ωPBE-D3(BJ)": 3.0, "ωB97M-V in C-PCM": 2.3}}, {"celsius": 80, "barrier_by_ωB97M-V_kJ_per_mol": 52.7, "log10_of_the_rate_per_second_with_1_mol_per_L_of_etchant": {"ωB97M-V": 5.1, "PBE0-D3(BJ)": 4.4, "r²SCAN-D4": 5.1, "LC-ωPBE-D3(BJ)": 4.7, "ωB97M-V in C-PCM": 3.8}}], "another_path": {"mechanism": "binding first: the metal takes a new group, beside its waters or in place of one, and the bond breaks afterwards", "points": ["the reactants' complex", "saddle 1", "intermediate 1", "held point 1", "intermediate 2", {"point": "saddle 3", "what": "Between the two ends of its descents, H24 moves from O9 to O5 and H30 moves from O1 to O9.", "unstable_mode_per_cm": "897i", "that_mode_mostly_changes": ["O1–H30", "O9–H24", "O5–H24", "O9–H30"], "free_energy_at_25_C_kJ_per_mol": {"ωB97M-V": -51.3, "PBE0-D3(BJ)": -49.7, "r²SCAN-D4": -68.8, "LC-ωPBE-D3(BJ)": -46.1, "ωB97M-V in C-PCM": -51.4}, "energy_without_thermal_terms_by_ωB97M-V_kJ_per_mol": -118.5, "note": "By ωB97M-V, with the thermal terms, it lies under a neighbouring minimum, and so is no barrier from that side.", "centre": "Ga6", "centre's_charge": 1.34, "centre's_neighbours": [{"atoms": "Ga6–O5", "group": "OH₂(Zn), which leaves", "length_ang": 2.013, "bond_order": 0.39, "charge": -0.77, "hydrogen_bonds_accepted": 0}, {"atoms": "Ga6–O7", "group": "OH", "length_ang": 1.874, "bond_order": 0.59, "charge": -0.85, "hydrogen_bonds_accepted": 2, "angle_from_the_leaving_atom": 89}, {"atoms": "Ga6–O8", "group": "OH", "length_ang": 1.858, "bond_order": 0.63, "charge": -0.88, "hydrogen_bonds_accepted": 1, "angle_from_the_leaving_atom": 89}, {"atoms": "Ga6–O10", "group": "O(C)", "length_ang": 2.027, "bond_order": 0.4, "charge": -0.64, "hydrogen_bonds_accepted": 0, "angle_from_the_leaving_atom": 171}, {"atoms": "Ga6–O15", "group": "O(C)", "length_ang": 1.95, "bond_order": 0.45, "charge": -0.65, "hydrogen_bonds_accepted": 0, "angle_from_the_leaving_atom": 89}], "other_changing_bonds": [{"atoms": "O1–H30", "length_ang": 1.302, "bond_order": 0.36}, {"atoms": "O5–H24", "length_ang": 1.149, "bond_order": 0.48}, {"atoms": "O9–H24", "length_ang": 1.28, "bond_order": 0.36}, {"atoms": "O9–H30", "length_ang": 1.138, "bond_order": 0.5}]}, {"point": "intermediate 3", "what": "an intermediate with the bond whole, and a new group other than water on the metal", "molecules": "GaZnC₂H₁₃O₁₂ + 2 H₂O", "free_energy_at_25_C_kJ_per_mol": {"ωB97M-V": -48.8, "PBE0-D3(BJ)": -41.5, "r²SCAN-D4": -56.4, "LC-ωPBE-D3(BJ)": -39.4, "ωB97M-V in C-PCM": -46.9}, "energy_without_thermal_terms_by_ωB97M-V_kJ_per_mol": -126.7, "centre": "Ga6", "centre's_charge": 1.35, "centre's_neighbours": [{"atoms": "Ga6–O5", "group": "OH₂(Zn), which leaves", "length_ang": 2.055, "bond_order": 0.34, "charge": -0.71, "hydrogen_bonds_accepted": 0}, {"atoms": "Ga6–O7", "group": "OH", "length_ang": 1.867, "bond_order": 0.59, "charge": -0.84, "hydrogen_bonds_accepted": 2, "angle_from_the_leaving_atom": 87}, {"atoms": "Ga6–O8", "group": "OH", "length_ang": 1.852, "bond_order": 0.64, "charge": -0.88, "hydrogen_bonds_accepted": 1, "angle_from_the_leaving_atom": 88}, {"atoms": "Ga6–O10", "group": "O(C)", "length_ang": 2.013, "bond_order": 0.41, "charge": -0.64, "hydrogen_bonds_accepted": 0, "angle_from_the_leaving_atom": 170}, {"atoms": "Ga6–O15", "group": "O(C)", "length_ang": 1.945, "bond_order": 0.46, "charge": -0.65, "hydrogen_bonds_accepted": 0, "angle_from_the_leaving_atom": 88}]}, {"point": "held point 2", "what": "No lower saddle was found for this part, in which Ga6–O5 breaks. In its place this is the structure relaxed with O5–Ga6 held apart, from which DFT falls to the bonded side when it's let go.", "force_left_on_that_bond_eV_per_ang": 0.07, "free_energy_at_25_C_kJ_per_mol": {"ωB97M-V": -25.3, "PBE0-D3(BJ)": -35.4, "r²SCAN-D4": -31.2, "LC-ωPBE-D3(BJ)": -25.8, "ωB97M-V in C-PCM": -27.5}, "energy_without_thermal_terms_by_ωB97M-V_kJ_per_mol": -103.0, "centre": "Ga6", "centre's_charge": 1.43, "centre's_neighbours": [{"atoms": "Ga6–O5", "group": "OH₂(Zn), which leaves", "length_ang": 3.478, "bond_order": 0.04, "charge": -0.83, "hydrogen_bonds_accepted": 0}, {"atoms": "Ga6–O7", "group": "OH", "length_ang": 1.825, "bond_order": 0.69, "charge": -0.86, "hydrogen_bonds_accepted": 1, "angle_from_the_leaving_atom": 77}, {"atoms": "Ga6–O8", "group": "OH", "length_ang": 1.832, "bond_order": 0.66, "charge": -0.83, "hydrogen_bonds_accepted": 2, "angle_from_the_leaving_atom": 79}, {"atoms": "Ga6–O10", "group": "O(C)", "length_ang": 1.919, "bond_order": 0.48, "charge": -0.64, "hydrogen_bonds_accepted": 0, "angle_from_the_leaving_atom": 155}, {"atoms": "Ga6–O15", "group": "O(C)", "length_ang": 1.917, "bond_order": 0.47, "charge": -0.65, "hydrogen_bonds_accepted": 0, "angle_from_the_leaving_atom": 68}]}, "the products' complex"], "barrier_at_25_C_kJ_per_mol": {"ωB97M-V": 66.3, "PBE0-D3(BJ)": 41.0, "r²SCAN-D4": 62.0, "LC-ωPBE-D3(BJ)": 51.2, "ωB97M-V in C-PCM": 69.5}}, "net_reaction": {"about": "That bond's reaction with the neutral reagent, between separate molecules in the continuum with no explicit water, each at 1 mol/L but for water, which is pure. The form of [OH][Zn](<-[OH2])(<-[OH2])[O][Ga]([OH])([OH])<-[OH2] that is used has OH(Ga) and OH(Ga)(Zn) in place of the named form's O(Ga)(Zn) and OH₂(Ga), since none was found that is clearly lower by ωB97M-V. Against eight measured equilibria, ωB97M-V's net reactions are 28 kJ/mol (109%) too favourable for the four in which HF replaces a borate's OH, and 6 (47%) off on average for the rest.", "smiles": "O=C(O)C(=O)O + [OH][Zn](<-[OH2])(<-[OH2])[O][Ga]([OH])([OH])<-[OH2] >> O=C(O)C(=O)[O][Ga]([OH])([OH])<-[OH2] + [OH][Zn]([OH])(<-[OH2])<-[OH2]", "free_energy_at_25_C_kJ_per_mol": {"ωB97M-V": 40.4, "PBE0-D3(BJ)": 43.6, "r²SCAN-D4": 44.5, "LC-ωPBE-D3(BJ)": 42.9, "CCSD(T)": 38.5, "ωB97M-V in C-PCM": 59.6}, "energy_without_thermal_terms_by_ωB97M-V_kJ_per_mol": 58.7}, "starts_in_the_search": 7293, "series": ["Ga(OH)₂(H₂O) bound to a metal through O, in which what changes is the group that leaves", "Ga(OH)₂(H₂O)–OZn(OH)(H₂O)₂ with each etchant"], "structures_ang": {"the separate cluster": ["O -1.766 -0.683 -3.042", "Zn -0.853 -0.131 -1.487", "O -1.655 1.372 -0.321", "O 0.998 0.694 -1.856", "O -0.300 -1.306 0.049", "Ga 0.773 -0.483 1.394", "O -0.470 0.799 1.933", "O 1.454 -1.656 2.628", "O 2.139 0.405 0.481", "H -2.630 -1.054 -2.815", "H -1.282 1.260 0.613", "H -2.621 1.342 -0.241", "H 1.544 0.648 -1.005", "H 0.982 1.625 -2.127", "H -0.065 1.530 2.424", "H 0.753 -2.093 3.135", "H 0.032 -2.173 -0.229", "H 2.968 -0.097 0.465"], "the reactants' complex": ["O 1.316 -1.609 1.486", "Zn 1.439 -0.619 -0.407", "O 3.033 0.592 0.383", "O 0.033 -2.040 -1.143", "O 0.038 0.811 0.135", "Ga -1.234 0.571 1.486", "O -0.483 1.452 2.940", "O 2.083 0.654 2.918", "O 1.490 0.322 -2.342", "O -2.144 -0.770 -1.955", "C -2.102 0.441 -2.274", "O -1.086 1.143 -2.514", "C -3.460 1.155 -2.394", "O -4.031 1.559 -1.286", "O -3.978 1.322 -3.491", "O 3.001 -1.954 -1.093", "O -2.882 1.245 0.932", "O -1.317 -1.245 1.894", "H 0.340 -1.647 1.686", "H 3.083 1.456 -0.056", "H 2.791 0.782 1.325", "H 0.378 -2.563 -1.882", "H -0.775 -1.568 -1.501", "H -0.349 1.210 -0.664", "H 2.553 0.861 3.739", "H 1.765 -0.289 -3.043", "H 0.548 0.567 -2.546", "H -0.941 1.257 3.772", "H 1.676 -0.997 2.166", "H 2.768 -2.895 -1.037", "H 3.818 -1.863 -0.576", "H -3.173 1.996 1.473", "H -3.495 1.387 -0.406", "H 1.154 1.010 3.018", "H -1.857 -1.735 1.256"], "saddle 1": ["O -0.835 -0.462 2.051", "Zn -1.516 0.066 0.111", "O -0.945 2.114 0.564", "O -2.409 0.745 -1.727", "O 0.292 -0.191 -0.889", "Ga 1.916 0.567 -0.389", "O 1.601 1.674 1.064", "O 3.488 -0.287 -0.651", "O 1.944 1.953 -1.817", "O 2.749 -4.719 1.072", "C 2.732 -3.505 0.758", "O 3.704 -2.833 0.314", "C 1.388 -2.747 0.933", "O 1.429 -1.666 1.587", "O 0.365 -3.256 0.405", "O -1.882 -1.994 -0.228", "O -0.533 2.809 -2.026", "O -3.450 0.415 0.977", "H -0.626 0.318 2.587", "H 0.001 2.060 0.904", "H -1.476 2.541 1.253", "H -2.423 0.047 -2.402", "H -1.829 1.451 -2.090", "H 1.770 1.224 1.906", "H 3.512 -1.195 -0.257", "H 1.032 2.358 -1.974", "H 2.566 2.688 -1.686", "H 0.044 -0.944 1.913", "H 0.387 -1.092 -1.231", "H -1.061 -2.491 0.069", "H -2.612 -2.344 0.306", "H -0.717 3.695 -2.375", "H -0.736 2.838 -1.061", "H -3.685 -0.204 1.688", "H -4.182 0.369 0.342"], "intermediate 1": ["O -0.381 -1.643 0.895", "Zn 1.228 -0.983 -0.128", "O 2.525 -0.358 1.262", "O 1.639 -2.345 -1.514", "O 0.774 0.727 -0.987", "Ga 0.115 2.135 0.046", "O 0.255 3.795 -0.701", "O 1.067 1.873 1.622", "O 1.904 -1.644 3.519", "O -2.138 -1.031 -1.006", "C -2.399 0.199 -1.126", "O -2.513 0.842 -2.194", "C -2.623 0.988 0.178", "O -3.676 0.840 0.797", "O -1.691 1.806 0.561", "O -0.509 -2.138 -2.956", "O -0.163 0.582 -3.542", "O -0.275 -0.027 3.044", "H -0.494 -1.081 1.708", "H 2.180 0.550 1.486", "H 2.425 -0.881 2.108", "H 0.823 -2.376 -2.124", "H 1.781 -3.246 -1.180", "H 0.488 0.702 -1.934", "H 1.329 2.691 2.069", "H 2.422 -1.426 4.308", "H 1.080 -1.108 3.588", "H -0.592 4.096 -1.063", "H -1.165 -1.471 0.305", "H -1.169 -1.826 -2.288", "H -0.298 -1.314 -3.442", "H -1.093 0.749 -3.255", "H 0.046 1.260 -4.202", "H -1.053 0.299 3.521", "H 0.153 0.764 2.625"], "held point 1": ["O -0.526 -1.487 -1.970", "Zn 0.107 -1.537 0.089", "O 2.115 -1.400 -0.594", "O 0.859 -1.780 2.067", "O -0.191 0.492 0.323", "Ga 0.813 1.880 -0.391", "O 2.390 1.161 -1.035", "O -0.111 2.802 -1.698", "O -2.963 0.476 -0.137", "O 1.818 3.766 3.055", "C 1.437 2.876 2.294", "O 1.273 3.076 1.018", "C 1.131 1.473 2.865", "O 0.086 1.362 3.538", "O 1.980 0.572 2.612", "O 0.215 -3.701 -0.103", "O -1.924 -1.873 0.713", "O -1.781 0.867 -2.554", "H -0.960 -0.633 -2.227", "H 2.322 -0.439 -0.805", "H 2.750 -1.665 0.089", "H -2.314 -2.661 0.306", "H -2.148 1.030 -3.436", "H -1.148 0.693 0.312", "H -0.589 3.568 -1.345", "H -3.725 1.023 0.099", "H -2.751 0.665 -1.083", "H 2.568 1.416 -1.952", "H 0.222 -1.590 -2.578", "H 0.328 -4.002 -1.019", "H 0.964 -4.086 0.382", "H -2.484 -1.111 0.425", "H 0.158 -1.959 2.713", "H -1.201 1.648 -2.335", "H 1.284 -0.922 2.363"], "intermediate 2": ["O 0.140 2.861 -0.650", "Zn -0.524 1.410 0.806", "O -2.599 1.701 0.436", "O 2.394 1.458 -1.353", "O -0.515 0.016 -0.726", "Ga 0.276 -1.670 -0.378", "O -1.219 -2.122 0.736", "O 1.607 -1.656 0.945", "O -0.587 3.007 2.241", "O 0.113 -3.233 -1.536", "C 0.868 -3.298 -2.584", "O 0.885 -4.230 -3.381", "C 1.801 -2.058 -2.786", "O 2.552 -2.002 -3.759", "O 1.678 -1.179 -1.863", "O -3.489 -0.816 0.081", "O -1.048 -0.023 2.323", "O 1.549 1.020 1.304", "H -4.192 -1.095 0.686", "H -3.004 0.795 0.324", "H -3.078 2.115 1.170", "H -0.121 0.412 -1.515", "H -2.700 -1.376 0.319", "H 0.233 3.073 2.757", "H 2.482 -1.791 0.553", "H 1.639 0.025 1.307", "H -1.295 2.918 2.900", "H -1.199 -3.022 1.091", "H 0.380 3.718 -0.264", "H -0.334 -0.141 2.968", "H 3.179 1.773 -1.823", "H -1.144 -0.910 1.861", "H 0.972 2.499 -1.040", "H 2.238 0.535 -1.662", "H 2.064 1.285 0.513"], "saddle 2": ["O 2.876 1.336 -1.141", "Zn 1.370 -0.242 -0.853", "O 0.218 -2.091 -0.679", "O 2.458 -0.888 0.904", "O 0.170 0.985 0.142", "Ga -2.380 0.626 0.023", "O -4.234 0.810 0.142", "O -2.079 0.105 -1.777", "O -1.664 2.495 -0.373", "O -1.942 -1.198 0.757", "C -1.640 -1.232 2.012", "O -1.303 -2.233 2.636", "C -1.711 0.161 2.714", "O -1.365 0.269 3.894", "O -2.112 1.112 1.960", "O 2.790 -1.426 -2.005", "O 1.451 0.763 2.835", "O 0.351 0.235 -2.658", "H 3.135 -2.186 -1.509", "H -0.038 -2.439 -1.547", "H -0.629 -1.881 -0.222", "H 2.275 -1.818 1.110", "H 2.405 -1.806 -2.811", "H -1.754 2.731 -1.310", "H -2.398 -0.798 -1.922", "H -0.625 0.182 -2.375", "H -0.700 2.091 -0.236", "H -4.637 0.690 -0.730", "H 2.470 2.217 -1.175", "H 2.058 1.331 3.334", "H 2.134 -0.377 1.687", "H 0.733 0.541 3.455", "H 3.381 1.256 -1.967", "H 0.480 1.094 1.055", "H 0.460 -0.415 -3.368"], "the products' complex": ["O 2.604 1.783 -1.786", "Zn 1.530 0.132 -0.894", "O 0.660 -1.643 -0.136", "O 1.828 -1.709 2.360", "O 0.510 1.581 0.242", "Ga -2.822 0.292 -0.111", "O -4.657 0.039 -0.314", "O -2.165 -0.750 -1.599", "O -1.977 1.933 -0.514", "O -1.619 -0.803 1.054", "C -1.527 -0.475 2.296", "O -0.718 -0.941 3.099", "C -2.548 0.620 2.737", "O -2.605 0.959 3.922", "O -3.248 1.077 1.775", "O 2.880 -1.081 -2.092", "O 3.019 0.054 0.657", "O 0.120 0.085 -2.428", "H 2.441 -1.841 -2.507", "H -0.226 -1.419 0.242", "H 1.167 -1.947 0.647", "H 2.216 -2.352 2.971", "H 3.604 -1.462 -1.570", "H -1.866 2.012 -1.473", "H -2.796 -0.744 -2.333", "H -0.805 -0.237 -2.118", "H -0.455 1.737 -0.023", "H -4.842 -0.445 -1.131", "H 2.108 2.618 -1.777", "H 3.215 0.924 1.037", "H 0.932 -1.489 2.710", "H 2.698 -0.505 1.406", "H 2.861 1.645 -2.712", "H 0.506 1.399 1.193", "H -0.023 0.955 -2.831"], "saddle 3": ["O 1.030 3.033 0.568", "Zn -0.131 1.542 1.279", "O 1.578 0.533 2.043", "O -1.270 -0.053 2.081", "O 0.217 0.316 -0.694", "Ga 0.416 -1.686 -0.632", "O -1.299 -1.802 0.114", "O 1.925 -1.485 0.433", "O 2.004 1.823 -1.296", "O 0.623 -3.685 -0.893", "C 0.751 -4.043 -2.119", "O 0.890 -5.195 -2.529", "C 0.717 -2.850 -3.132", "O 0.826 -3.045 -4.337", "O 0.568 -1.691 -2.576", "O -1.947 2.207 0.358", "O -3.041 0.052 -0.829", "O -0.567 2.595 3.128", "H -1.795 2.903 -0.301", "H 1.779 -0.276 1.474", "H 2.363 1.098 1.980", "H -2.180 0.220 2.276", "H -2.384 1.457 -0.134", "H 1.111 0.938 -1.060", "H 2.272 -2.329 0.754", "H 0.107 3.256 3.354", "H 2.873 1.475 -1.044", "H -1.599 -2.713 0.244", "H 0.505 3.775 0.235", "H 1.635 2.480 -0.443", "H -1.349 -0.789 1.404", "H -2.439 -0.690 -0.557", "H -3.029 0.051 -1.797", "H -0.533 0.560 -1.259", "H -0.627 2.017 3.907"], "intermediate 3": ["O 0.756 3.166 0.442", "Zn -0.436 1.739 1.111", "O 1.149 0.871 2.250", "O -1.622 0.131 1.788", "O 0.363 0.207 -0.699", "Ga 0.583 -1.796 -0.295", "O -1.248 -1.833 0.066", "O 1.813 -1.338 1.012", "O 2.371 1.767 -0.975", "O 0.865 -3.787 -0.230", "C 1.266 -4.294 -1.341", "O 1.510 -5.480 -1.551", "C 1.438 -3.243 -2.489", "O 1.809 -3.587 -3.604", "O 1.156 -2.029 -2.139", "O -1.260 2.855 2.775", "O -2.790 -0.194 -1.425", "O -2.048 2.102 -0.248", "H -2.224 2.781 2.870", "H 1.449 0.006 1.829", "H 1.927 1.449 2.244", "H -1.538 -0.672 1.194", "H -1.083 3.808 2.713", "H 1.214 0.732 -0.918", "H 2.124 -2.104 1.515", "H -1.798 2.740 -0.934", "H 2.493 2.140 -1.861", "H -1.582 -2.723 0.255", "H 0.263 3.807 -0.090", "H 1.795 2.440 -0.456", "H -1.331 -0.166 2.664", "H -2.239 -0.871 -0.951", "H -2.552 -0.277 -2.361", "H -0.260 0.375 -1.425", "H -2.336 1.279 -0.736"], "held point 2": ["O -1.400 3.355 1.151", "Zn -1.424 1.456 0.965", "O 0.068 0.654 2.049", "O -2.994 0.250 1.383", "O -1.141 0.776 -0.935", "Ga -0.633 -2.525 0.033", "O -2.295 -2.167 0.697", "O 0.708 -1.687 0.959", "O 1.116 1.782 -1.768", "O -0.292 -4.389 -0.272", "C -0.067 -4.652 -1.526", "O 0.183 -5.757 -1.979", "C -0.142 -3.399 -2.469", "O 0.053 -3.513 -3.669", "O -0.422 -2.286 -1.857", "O 0.954 3.848 0.076", "O 2.543 -0.096 -0.326", "O 2.342 1.979 1.558", "H 0.029 3.765 0.473", "H 0.294 -0.258 1.711", "H 0.914 1.179 1.954", "H -2.761 -0.705 1.144", "H 1.142 4.794 -0.008", "H -0.302 1.162 -1.348", "H 1.175 -2.286 1.562", "H 2.609 1.316 0.885", "H 1.141 2.583 -1.194", "H -2.998 -2.627 0.213", "H -2.131 3.768 0.669", "H 1.709 1.131 -1.325", "H -3.270 0.244 2.313", "H 3.282 -0.615 -0.675", "H 1.913 -0.745 0.074", "H -1.866 0.936 -1.557", "H 1.960 2.725 1.038"]}, "run_times": ["search by a learned potential (OrbMol-v2) plus a model of solvation (35 atoms): 892 s on 32 vCPUs (AMD EPYC).", "convergence of saddles, with the descents to their ends, by B3LYP-D4 in C-PCM water, in PySCF, 11 runs (35 atoms): 603 to 4,565 s each on 16 vCPUs (AMD EPYC, Intel Xeon).", "relaxation of the lowest candidates by B3LYP-D4 in C-PCM water, in PySCF, 15 runs (35 atoms): 198 to 1,695 s each on 16 vCPUs (AMD EPYC, Intel Xeon).", "search by a learned potential (OrbMol-v2) plus a model of solvation, 9 runs (11 to 35 atoms): 84 to 2,660 s each on 16 vCPUs (AMD EPYC, Intel Xeon).", "vibrations by B3LYP-D4 in C-PCM water, in PySCF, 26 runs (35 atoms): 837 to 2,030 s each on 32 vCPUs (AMD EPYC, Intel Xeon).", "def2-TZVPD single points in PySCF, in four functionals in SMD water, and in ωB97M-V also in C-PCM and a vacuum, 22 runs (35 atoms): 829 to 1,501 s each on 16 vCPUs (AMD EPYC, Intel Xeon).", "relaxation of the lowest candidates by B3LYP-D4 in C-PCM water, in PySCF, 2 runs (15 to 18 atoms): 276 to 310 s each on 8 vCPUs (AMD EPYC).", "vibrations by B3LYP-D4 in C-PCM water, in PySCF, 4 runs (15 to 18 atoms): 163 to 367 s each on 16 vCPUs (AMD EPYC).", "relaxation of the lowest candidates by B3LYP-D4 in C-PCM water, in PySCF, 5 runs (8 to 17 atoms): 131 to 302 s each on 4 vCPUs (AMD EPYC).", "def2-TZVPD single points in PySCF, in four functionals in SMD water, and in ωB97M-V also in C-PCM and a vacuum, 6 runs (8 to 18 atoms): 79 to 363 s each on 4 vCPUs (AMD EPYC, Intel Xeon).", "search by a learned potential (OrbMol-v2) plus a model of solvation (8 atoms): 61 s on 4 vCPUs (AMD EPYC).", "vibrations by B3LYP-D4 in C-PCM water, in PySCF, 2 runs (8 to 11 atoms): 72 to 200 s each on 4 vCPUs (AMD EPYC)."]}